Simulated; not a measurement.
{"formula": "Sr2CoScO6", "space_group": "C2/m", "property": "Bader charges", "method": {"name": "r²SCAN+U (U = 2.3 eV on Co), with Bader's analysis of the density", "program": "our DFT code", "known_error": "In our tests on over 100 crystals, our DFT code's and VASP's mean charges of an element differed by 0.01 e in the median, and by about 0.3 e at most, in perchlorates, where our DFT code's match a calculation with all the electrons."}, "notes": ["Sites are numbered by element in the order of the structure's list, and are given only where an element's atoms differ by 0.05 e or more.", "A Bader charge is not an oxidation state: in a salt it's usually smaller, and in an alloy it also counts how the atoms share the space.", "Our own script averages the atoms' charges, and gives any maximum of the density on a bond between two like atoms of a non-metal or metalloid to those atoms.", "Electrons between the atoms, as in an electride, count as an atom's unless the density has a maximum there.", "The remaining notes are on the crystal's structure and ground state.", "r²SCAN+U can choose the wrong magnetic order, or give one to a crystal that really has none.", "With a U, an order of the d orbitals can distort a crystal far more than it really does."], "caution": "The crystal's structure or ground state is in some doubt; see the notes after the results.", "values": {"mean_charges_e": {"Sr": 1.63, "Co": 1.78, "Sc": 2.05, "O": -1.18}, "charges_of_unlike_sites_e": {"Co1": 1.74, "Co2": 1.83}, "mean_basin_volumes_Å3": {"Sr": 15.6, "Co": 6.3, "Sc": 7.9, "O": 12.3}}, "structure": {"cell": {"a": 9.575, "b": 5.515, "c": 9.579, "beta": 109.6}, "sites": [["Sr", "4i", 0.1255, 0, 0.3728], ["Sr", "4i", 0.3752, 0, 0.1231], ["Co", "2a", 0, 0, 0], ["Co", "2d", 0, 0.5, 0.5], ["Sc", "4i", 0.2511, 0, 0.7528], ["O", "4i", 0.1172, 0, 0.8795], ["O", "4i", 0.3792, 0, 0.6169], ["O", "8j", 0.1168, 0.2652, 0.618], ["O", "8j", 0.1197, 0.2381, 0.1192]], "relaxed_in": "r²SCAN+U (U = 2.3 eV on Co)", "starting_structure": "a calculated one from the Alexandria database"}, "ground_state": {"method": "r²SCAN+U", "program": "our DFT code", "energy_above_hull_meV_per_atom": 46, "magnetic_order": "ferromagnetic", "kind_of_order_is_decided_in_this_method": false}, "notes_on_the_results": {"notes": ["The remaining notes are on the crystal's structure and ground state.", "The crystal's structure is within 0.1 Å of space group Fm-3m.", "The crystal's relaxation began in space group Fm-3m with 10 atoms in the primitive cell, and didn't keep that symmetry.", "The magnetic order is undecided, since an order that lay near or below parallel spins in rougher runs has no final run on this structure.", "The crystal comes out as a metal with its U, which suits insulators: a U favours moments, and an order of charges or orbitals that would open a gap can be missed."]}, "run_times": {"this_property": ["Our DFT code, r²SCAN+U single point with Bader charges (20 atoms, 405 k-points, spin-polarised): 86 s on 16 vCPUs (AMD EPYC)."]}}